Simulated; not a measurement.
{"formula": "Ag2SiTeS4", "space_group": "P1", "property": "surface energy and band edges", "of": {"face": "(0 1 -1)", "terminations": ["half a plane of Ag, with S at 1.19 Å beneath it as cut", "half a plane of Ag, with S at 0.62 Å beneath it as cut"]}, "method": {"name": "r²SCAN+rVV10 on a slab", "program": "dft"}, "notes": ["The cut leaves half of one plane on each side, and a face that ends in a whole plane can have very different values.", "The cut breaks 8.6 Ag–S (2.63 to 2.93 Å) and 1.4 Ag–Te (2.87 Å) bonds per nm², for the two new faces together.", "The slab's two sides differ, so its energy and stress are their means, and any pair of numbers is in the order of the terminations.", "The slab is bare and stoichiometric. A learned potential (PET-OMat) chose its cut and starting positions, from which r²SCAN+rVV10 relaxed it, with its middle held.", "The values leave out spin–orbit coupling.", "The remaining notes are on the crystal's structure and ground state.", "r²SCAN+rVV10 puts Cu's and Ag's filled d levels too high, so such a compound's gap is typically 0.6 to 1.1 eV too narrow, and can close."], "caution": "Some of these results are doubtful; see the notes after them.", "values": {"mean_surface_energy_J_per_m2": null, "ionisation_energy_eV": null, "electron_affinity_eV": null}, "structure": {"cell": {"a": 5.889, "b": 6.099, "c": 6.339, "alpha": 107.43, "beta": 114.64, "gamma": 106.56}, "sites": [["Ag", "1a", 0, 0, 0], ["Ag", "1a", -0.0415, 0.314, 0.5721], ["Si", "1a", 0.3673, 0.8743, 0.6655], ["Te", "1a", 0.6121, 0.4493, 0.2135], ["S", "1a", 0.0026, -0.1126, 0.3839], ["S", "1a", 0.3082, 0.8227, 0.9568], ["S", "1a", 0.4356, 0.5498, 0.5313], ["S", "1a", 0.7343, 0.2305, 0.8412]], "relaxed_in": "r²SCAN+rVV10", "starting_structure": "a calculated one from the Alexandria database", "slab": {"atoms": 48, "thickness_A": 15.0, "surface_cell": {"a": 6.11, "b": 11.78, "gamma": 75.7}}}, "ground_state": {"method": "r²SCAN+rVV10", "program": "dft", "energy_above_hull_meV_per_atom": 59, "magnetic_order": "none"}, "notes_on_the_results": {"notes": ["More than 3.5 Å below the face, neighbouring atoms move 0.9 Å against each other as the slab relaxes, so it may no longer be a piece of this crystal. So its figures are unreliable, and none is given as a value.", "The remaining notes are on the crystal's structure and ground state.", "The crystal's relaxation moved far from the starting structure."], "on_the_method": {"known_error": "None applies, since it gives no value."}}, "run_times": {"this_property": ["The learned potential PET-OMat, first guess at the structure, which DFT may not use (8 atoms): 9 s on 4 vCPUs (AMD EPYC).", "The learned potential PET-OMat, screening and relaxations of candidate slabs, 5 runs (at most 128 atoms): from 56 s (1 face) to 3.7 min (13 faces) on 16 vCPUs, summing to 8.2 min.", "r²SCAN+rVV10 single point, 23 runs: from 10 s (16 atoms, 40 k-points) to 7.4 min (64 atoms, 45 k-points, cell with vacuum) on 16 vCPUs, summing to 34 min.", "r²SCAN+rVV10 single point, 5 runs (8 atoms): from 14 s (80 k-points) to 31 s (108 k-points) on 4 vCPUs (Intel Xeon), summing to 2.0 min.", "r²SCAN+rVV10 relaxation in a fixed cell (48 atoms, 6 k-points, cell with vacuum, 14 steps): 2.1 min on 16 vCPUs (Intel Xeon).", "r²SCAN+rVV10 single point with band energies, 2 runs (8 atoms, bands at 1 k-point): 13 s (4×4×4 k-mesh) and 16 s (100 k-points) on 4 vCPUs (Intel Xeon).", "HSE06 single point with band energies (8 atoms, 100 k-points, bands at 7 k-points): 22 s on 16 vCPUs (AMD EPYC).", "Together these used 12 vCPU-hours.", "These runs were for 9 cuts of its faces together."]}}